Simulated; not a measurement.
{"formula": "YHfCo4", "space_group": "F-43m", "property": "orbital make-up of the electronic states", "method": {"name": "r²SCAN, with Löwdin's projections of the states", "program": "our DFT code", "known_error": "In our tests on 61 crystals, our DFT code and VASP agreed within 0.05 eV on a centre and 1 point on a share nine times in ten, but another choice of orbitals often changes a share by 10 to 60% of itself, and typically moves a centre by 0.1 eV, or by 0.3 for an early metal's d and 0.7 for a metal's p."}, "notes": ["Our DFT code projects the states on free atoms' orbitals, made orthogonal by Löwdin's method, and our own script averages over energy, so counts and shares are approximate.", "A shell's centre is the mean energy of the middle 80% of its filled states, over all its element's atoms, and its marks are the means around their 10% and 90% points. Its count includes its share of the bonds, so a formally empty shell has one too.", "Energies are from the Fermi level, and states are counted down to −12 eV, or −17 for Y 4d and Hf 5d. A shell may have gaps between its marks, so its centre is a mean and needn't be a level. Weight in a distant band can pull a mark far out, and the centre too.", "Densities of states are of both spins, and are converged to about 5%, except beside narrow peaks and in dips. Those at the Fermi level are averaged over about 0.1 eV, so beside a steep edge they take in its tail.", "The rest of the states lies in shells that aren't named, such as most elements' outer s, or in no orbital, as between the atoms. Most metals' empty p shells aren't projected on, so their neighbours' counts and shares take in part of that weight.", "The d shell of Y is wide enough to take in part of the neighbours' states, so its weight in the filled states and at the Fermi level can be too high.", "These states are calculated without spin–orbit coupling, which would split Hf 5d.", "The remaining notes are on the crystal's structure and ground state.", "r²SCAN puts the magnetic metals Cr, Fe and Co too low in energy beside many of their compounds, so one that has been made can seem unstable, most of all where that element is among its competing phases.", "r²SCAN can give a metal moments that are too large, or that the real one lacks, and can choose the wrong order."], "structure": {"cell": {"a": 7.023}, "sites": [["Y", "4a", 0, 0, 0], ["Hf", "4c", 0.25, 0.25, 0.25], ["Co", "16e", 0.6244, 0.6244, 0.6244]], "relaxed_in": "r²SCAN", "starting_structure": "a calculated one from the Alexandria database"}, "values": {"filled_shells": {"Y 4d": {"electrons_per_atom": 2.5, "centre_eV": -2.67, "lower_mark_eV": -4.8, "upper_mark_eV": -0.7}, "Hf 5d": {"electrons_per_atom": 3.0, "centre_eV": -2.5, "lower_mark_eV": -4.6, "upper_mark_eV": -0.7}, "Co 3d": {"electrons_per_atom": 7.8, "centre_eV": -2.27, "lower_mark_eV": -3.8, "upper_mark_eV": -0.7}}, "states_at_the_fermi_level_per_eV_per_atom": 0.81, "mean_states_per_eV_per_atom_in_ranges_from_the_fermi_level": {"−1.5 to 0 eV": 1.1, "−0.3 to 0 eV": 1.06, "0 to 0.3 eV": 0.52, "0 to 1.5 eV": 0.97}, "shares_at_the_fermi_level_percent": {"Co 3d": 63, "Hf 5d": 12, "Y 4d": 9, "the rest": 17}, "states_at_the_fermi_level_per_eV_per_atom_of_its_element": {"Y 4d": 0.42, "Hf 5d": 0.57, "Co 3d": 0.76}}, "ground_state": {"method": "r²SCAN", "program": "our DFT code", "energy_above_hull_meV_per_atom": 98, "magnetic_order": "ferromagnetic"}, "notes_on_the_results": {"notes": ["Within 1.5 eV of the Fermi level the density of states, per eV and atom and averaged over about 0.1 eV, is highest (2.13) at the lower end of that range. Within 1.5 eV of the Fermi level it is lowest (0.42) at +0.30 eV."]}, "run_times": {"this_property": ["Our DFT code, r²SCAN single point with density of states (6 atoms, 9×9×9 k-mesh, 16×16×16 k-mesh for the density of states, spin-polarised): 74 s on 4 vCPUs (AMD EPYC)."]}}